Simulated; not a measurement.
{"formula": "BaSi2", "space_group": "Pnma", "property": "point defect", "of": {"defect": "Ge on Si's site", "site": ["Si", "4c", 0.4141, 0.25, 0.5897]}, "method": {"name": "HSE06 supercell at one k-point, with the atoms held where r²SCAN left them after a search in PBEsol, and corrected for its size", "program": "VASP 6.6.1, with our DFT code for the band gap and the permittivities, and pydefect 0.10.1 for the correction", "known_error": "This sort of defect wasn't checked systematically, but donors' levels deeper than 0.1 eV were 0.3 eV from measured ones on average, and anion vacancies' 0.5 eV."}, "notes": ["An electron that might trap itself beside it wasn't sought. Only the nearest neighbours are listed, so longer bonds may be left out."], "caution": "The crystal's structure or ground state is in some doubt; see the notes after the results.", "values": {"host_band_gap_eV": 1.28, "stable_charges": [0], "transition_levels": []}, "structure": {"cell": {"a": 9.019, "b": 6.762, "c": 11.604}, "sites": [["Ba", "4c", 0.0142, 0.25, 0.1922], ["Ba", "4c", 0.3418, 0.25, 0.9047], ["Si", "4c", 0.1981, 0.25, 0.4668], ["Si", "4c", 0.4141, 0.25, 0.5897], ["Si", "8d", 0.1948, 0.0733, 0.6446]], "relaxed_in": "r²SCAN", "starting_structure": "a measured one from the Crystallography Open Database"}, "ground_state": {"method": "r²SCAN", "program": "our DFT code", "energy_above_hull_meV_per_atom": 0, "magnetic_order": "none"}, "notes_on_the_results": {"notes": ["Charges from +2 to −2 were calculated, in a supercell of 48 atoms whose images lie 11.3 Å apart. There, at one mean-value k-point, away from Γ, VASP relaxed 19 defect structures with PBEsol, and then, with r²SCAN, the best at each charge that the defect held. A relaxation stops, often at its first step in the second functional, once it is predicted to gain under 4 meV more in the first or 8 meV in the second, and that gain is counted. One that runs out of steps may have up to 50 meV left. The size correction (after Kumagai and Oba) uses a static permittivity of 16.7 to 17.9 by axis. Of three sites it is on the one that is lowest at a charge of 0, by 0.04 and 0.06 eV in PBEsol. Its other charges were started only there, and on another site its levels may differ.", "VASP then ran HSE06 on four of the defect's structures and on the perfect cell, with the atoms held. Those are the states that were stable in r²SCAN or might become so, and the hybrid hasn't tested any other charge. The valence-band top is the perfect cell's highest level, moved by r²SCAN's step from its k-point to the true top, and the gap of 1.3 eV is HSE06's by our DFT code.", "The defect is neutral at every Fermi level, with no level found in the gap. No positive state was found to be stable in the gap (though the crossing (+1/0) lies only 0.09 eV inside the valence band). No negative state was found to be stable in the gap (though the crossing (0/−1) lies only 0.12 eV inside the conduction band).", "Counting from the valence-band top, the study from r²SCAN's energies, in the same gap, has no level in the gap.", "At a charge of 0, it has 3 Si at 2.48 to 2.52 Å, where Si had 3 Si at 2.40 Å.", "The remaining notes are on the crystal's structure and ground state.", "The crystal's relaxation moved far from the starting structure.", "At its size, the gap in r²SCAN is typically 20 to 40% too narrow, by our tests, and can be under half the real one."]}, "run_times": {"this_property": ["Our DFT code, r²SCAN single point (24 atoms, 18 k-points): 18 s on 4 vCPUs (AMD EPYC).", "Our DFT code, HSE06 single point with band energies (24 atoms, 18 k-points, bands at 2 k-points): 2.4 min on 32 vCPUs (AMD EPYC).", "Our DFT code, r²SCAN single point with band energies (24 atoms, 32 k-points, bands at 4 k-points): 31 s on 4 vCPUs (AMD EPYC).", "Our DFT code, r²SCAN DFPT Γ-point phonons, permittivity and Born charges with their ground state (24 atoms, 36 k-points, further k-points of its own for the field's response): 2.4 min on 16 vCPUs (AMD EPYC).", "pydefect, finite-size charge corrections, 19 runs: 2 to 3 s each on 4 vCPUs (AMD EPYC), summing to 44 s.", "Its runs, timed or not, include those on the perfect crystal, and the semilocal search for the defect's structures."]}}